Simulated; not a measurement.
{"formula": "AlAs", "space_group": "F-43m", "property": "phonon-limited carrier mobility", "of": {"carriers": "holes"}, "method": {"name": "Iterated Boltzmann equation with all phonons and electron–phonon matrix elements in PBEsol at the structure given, dipoles and quadrupoles included, on bands that our own script fitted to HSE06's, with spin–orbit coupling in the bands but not in the permittivities", "program": "ABINIT 10.8.3, and our DFT code for HSE06's bands", "known_error": "It leaves out defects, dopants and two-phonon scattering, and in our tests on ten mobilities it gave 0.7 to 3.2 times the measured value, and typically 1.7 times."}, "notes": ["The remaining notes are on the crystal's structure and ground state.", "The gap in r²SCAN is typically 20 to 30% too narrow, by our tests."], "structure": {"cell": {"a": 5.678}, "sites": [["Al", "4a", 0, 0, 0], ["As", "4c", 0.25, 0.25, 0.25]], "relaxed_in": "r²SCAN", "starting_structure": "a measured one from the Crystallography Open Database"}, "values": {"drift_mobility_300K_cm2_per_V_s": 210, "weighted_mobility_300K_cm2_per_V_s": 180, "diffusion_coefficient_300K_cm2_per_s": 5.4, "momentum_relaxation_time_300K_fs": 67, "acoustic_branches_share_of_resistance_to_nearest_5_percent": 25, "conductivity_mass_300K_in_electron_masses": 0.58, "density_of_states_mass_of_all_valleys_300K_in_electron_masses": 0.91, "effective_density_of_states_300K_1e19_per_cm3": 2.2, "modelled_seebeck_coefficient_at_1e18_per_cm3_300K_microvolt_per_K": 420, "modelled_highest_power_factor_300K_microwatt_per_cm_K2": 17, "electronic_permittivity": 8.4, "static_permittivity": 10.4, "highest_phonon_energy_meV": 49}, "measured": ["The measured static permittivity is 10.06, at 300 K, from the refractive index (Fern and Onton, Journal of Applied Physics, 1971).", "The measured electronic permittivity is 8.16, at 300 K (quoted by Skelton et al., arXiv:2005.00277, 2020).", "A static permittivity can change greatly with temperature where a phonon is soft."], "ground_state": {"method": "r²SCAN", "program": "our DFT code", "energy_above_hull_meV_per_atom": 0, "magnetic_order": "none"}, "notes_on_the_results": {"notes": ["The holes lie in one valley at Γ. The band nearest the gap holds 93% of the holes, and the next bands hold the rest.", "The permittivities are PBEsol's, with its gap widened by 0.76 eV, as much as HSE06 widens it between PBEsol's edges. 1/ε∞ − 1/ε₀, together with the polar phonons' energy, sets how strongly those of long wavelength scatter. At shorter wavelengths the scattering keeps more of PBEsol's own screening.", "The Seebeck coefficient and the power factor are from a model with these carriers alone, in which the conductivity is a power of the energy, fitted to the Boltzmann equation's solution. The power factor is the highest within the doping that the model covers, at about 2 × 10¹⁹ per cm³. The model leaves out scattering by dopants, screening by their carriers, and phonon drag. In our tests on 19 samples of seven crystals, within the doping that it covers, it gave 0.3 to 1.4 times the measured Seebeck coefficients, and typically 0.8 times. It gave 1.2 to 6 times four measured power factors. With a third as many wavevectors the power factor is 25% higher. On that mesh the mobility changes the other way, so the difference comes from the model's fitted exponent or the density-of-states mass.", "With PBEsol's own bands (conductivity mass 0.64 mₑ) and electronic permittivity (9.6), the mobility would be about the same. With a third as many wavevectors for the carriers, the mobility is 4% lower."]}, "run_times": {"this_property": ["ABINIT, PBEsol search for band valleys with its ground state (2 atoms, bands with spin–orbit coupling): 53 s on 32 vCPUs (Intel Xeon).", "ABINIT, PBEsol DFPT electron–phonon coupling with its ground state and iterative Boltzmann mobilities (2 atoms, 4×4×4 q-mesh, k-meshes up to 60×60×60 near the band edge, bands with spin–orbit coupling): 5.2 min on 32 vCPUs (Intel Xeon)."]}}